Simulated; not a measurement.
{"formula": "Ca3MgO4", "space_group": "Cmmm", "property": "point defect", "of": {"defect": "interstitial O"}, "method": {"name": "r²SCAN supercell at one k-point, searched from several starting structures in PBEsol, corrected for its size, and set against HSE06's band edges", "program": "VASP 6.6.1, with our DFT code for the band edges and the permittivity, and pydefect 0.10.1 for the correction"}, "notes": ["Charges from +2 to −2 were calculated, in a supercell of 72 atoms whose images lie 9.9 Å apart. There, at one mean-value k-point, away from Γ, VASP relaxed 16 defect structures with PBEsol, and then, with r²SCAN, the best at each charge that the defect held. A relaxation stops, often at its first step in the second functional, once it is predicted to gain under 4 meV more in the first or 8 meV in the second, and that gain is counted. One that runs out of steps may have up to 50 meV left. The size correction (after Kumagai and Oba) uses a static permittivity of 16.3 to 19.0 by axis.", "The remaining notes are on the crystal's structure and ground state.", "The gap in r²SCAN is typically 20 to 30% too narrow, by our tests."], "caution": "Some of these results are doubtful; see the notes after them.", "structure": {"cell": {"a": 6.602, "b": 9.329, "c": 3.302}, "sites": [["Ca", "2a", 0, 0, 0], ["Ca", "4f", 0.25, 0.25, 0.5], ["Mg", "2b", 0.5, 0, 0], ["O", "4h", 0.2641, 0, 0.5], ["O", "4i", 0, 0.2577, 0]], "relaxed_in": "r²SCAN", "starting_structure": "a calculated one from the Alexandria database"}, "values": {"host_band_gap_eV": 5.61, "stable_charges": [1, 0, -2], "further_charges_may_be_stable": true, "transition_levels": [{"charges": "+1/0", "above_valence_band_eV": 0.17, "below_conduction_band_eV": 5.44}, {"charges": "0/-2", "above_valence_band_eV": 3.4, "below_conduction_band_eV": 2.22}], "formation_energy_with_fermi_level_at_valence_band_top_eV": {"+1": 1.48, "0": 1.65, "-1": 5.13, "-2": 8.44}, "formation_energy_with_fermi_level_in_mid_gap_eV": 1.65, "growth_for_these_energies": {"favours_the_defect": "most", "chemical_potentials_from_elements_at_0_K_eV": {"O": -1.1}, "in_equilibrium_with": ["the phases into which the crystal would decompose, in its place", "O₂ gas at 1000 K and 1 bar"]}, "opposite_growth": {"chemical_potentials_from_elements_at_0_K_eV": {"O": -5.95}, "in_equilibrium_with": ["the phases into which the crystal would decompose, in its place", "elemental Mg", "solid MgO from the Materials Project"], "adds_to_formation_energy_eV": 4.85}, "unpaired_electrons": {"+1": 1, "0": 0, "-2": 0}, "capture_of_a_carrier": {"charge_before": -2, "captures": "hole", "zero_phonon_line_eV": 3.32, "relaxation_energy_eV": 1.45, "mean_phonon_energy_meV": null, "huang_rhys_factor": null, "classical_barrier_to_nonradiative_capture_eV": null, "emission_peak_if_radiative_eV": 1.87, "emission_width_at_300_K_eV": 0.7}}, "ground_state": {"method": "r²SCAN", "program": "our DFT code", "energy_above_hull_meV_per_atom": 85, "magnetic_order": "none"}, "notes_on_the_results": {"notes": ["Aligned by the mean electrostatic potential, HSE06's valence-band top lies 0.76 eV below r²SCAN's, and its conduction-band bottom 0.38 eV above r²SCAN's, whose gap is 4.47 eV with the supercell's settings. Unless it is said below, a deep level stays put while those edges move, so its depth changes by that edge's shift.", "The level (0/−2) takes more than one electron at once, but there the charge −1 lies 0.08 eV higher, so near that a negative U isn't shown.", "At a charge of −2, it has 4 Ca at 2.01 to 2.19 Å. At a charge of 0, it has 1 O at 1.49 Å, and one O atom has moved 0.7 Å away from it. At a charge of +1, with one unpaired electron and 85% of the atoms' spin on four O, it has 1 O at 1.43 Å.", "These energies put the crystal 85 meV per atom above its competing phases of other formulas, so it is taken as level with them, which narrows the chemical potentials' range or fixes them. From its element at 0 K, whatever else that would form, it costs 1.10 eV less.", "At a charge of −2 the defect can capture a hole from the valence-band top, which frees 3.32 eV. The atoms then rearrange, by 27.2 amu^½ Å in mass-weighted distance, and give 1.45 eV to phonons, so the emission peaks at 1.87 eV. Of that relaxation, 0.40 eV is the correction for the cell's size, mostly for the ions' polarisation beyond it. The motion and its forces are only those within the cell. An atom moves by 1.5 Å or more, so that distance is too long if a like site lies nearer. By the forces that set off that motion, the phonons' mean energy is 39 meV, and so the Huang–Rhys factor is 37. That makes the band 0.56 eV wide at half its height in the cold, and 0.70 eV at 300 K. The two states' parabolas cross 0.60 eV up, which is the classical barrier to capture without light. Any error in HSE06's gap passes into these energies. This capture is at the level (−1/−2), 3.32 eV above the valence-band top and 2.29 eV below the conduction-band bottom. That isn't among the levels above, since the state at a charge of −1 misses being stable by 0.08 eV where it comes nearest. In that state, with one unpaired electron and 87% of the atoms' spin on two O, it has 1 Mg at 1.89 Å, 1 O at 2.02 Å and 3 Ca at 2.11 to 2.36 Å, and one O atom has moved 1.0 Å away from it. One pair of parabolas doesn't describe so long a move, so the phonons' energy, the Huang–Rhys factor and the barrier can't be trusted. The hole is taken from its band's edge, though by this method it first traps itself in this crystal, by 0.32 eV, which would lower the zero-phonon line by as much. In our tests in GaN, this method's emission peaks were 0.15 to 0.9 eV too low.", "With the Fermi level at the valence-band top, the formation energy is 2.73 eV at a charge of +2. By these runs that charge is never stable, and in a larger cell the defect may not keep it.", "O₂ is taken as no richer than at 1000 K and 1 bar, and all else is at 0 K. With the Fermi level less than 1.39 eV below the conduction-band bottom its energy is below zero, so it would form until it had pushed the Fermi level back. No growth is in equilibrium with so unstable a crystal. Its own atoms' chemical potentials are on average 0.08 eV higher than those that are used, and one element's may be many times that, which would shift the formation energies, but not the levels.", "The level (+1/0) lies inside r²SCAN's own valence band, and would leave the gap if it moved with that edge to HSE06's. By this method, the last hole at a charge of +1 is bound hardly more deeply, if at all, than one that traps itself in the perfect crystal, which gains 0.32 eV with its self-interaction avoided. So it may belong or pass to the host, and that charge may not be stable. Each charge's spin was chosen at a k-point that splits degenerate levels, and in PBEsol unless another came close there, so a higher one may be the true one. Only its likeliest places were calculated, so a lower one may have been missed. Only the nearest neighbours are listed, so longer bonds may be left out. HSE06 often makes so wide a gap too narrow, by a few tenths of an eV or, in the widest, by over 2 eV, so levels may lie further from one edge or both than is given, and one just inside the true gap may be missed. The edges' error also passes into the formation energies of charged states, and of those with a shallow or localised carrier."], "on_the_method": {"known_error": "This sort of defect wasn't checked systematically, but donors' levels deeper than 0.1 eV were 0.4 eV from measured ones on average, and anion vacancies' 0.6 eV; formation energies were 0.5 eV off for Schottky and Frenkel pairs, nearly all in halides, and a like calculation of neutral oxygen vacancies was 0.8 eV off."}}, "run_times": {"this_property": ["Our DFT code, r²SCAN single point (8 atoms, 96 k-points): 4 s on 4 vCPUs (AMD EPYC).", "Our DFT code, HSE06 single point with band energies (8 atoms, 54 k-points, bands at 1 k-point): 13 s on 16 vCPUs (AMD EPYC).", "Our DFT code, r²SCAN single point with band energies (8 atoms, 225 k-points, bands at 4 k-points): 6 s on 4 vCPUs (AMD EPYC).", "Our DFT code, r²SCAN DFPT Γ-point phonons, permittivity and Born charges with their ground state (8 atoms, 96 k-points, further k-points of its own for the field's response): 14 s on 16 vCPUs (AMD EPYC).", "pydefect, finite-size charge corrections, 17 runs: 2 to 4 s each on 4 vCPUs (AMD EPYC), summing to 43 s.", "Its runs, timed or not, include those on the perfect crystal, and any on an element, but not those behind its hull of competing phases."]}}